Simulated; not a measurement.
{"series": "The residual resistivity of W5Si3 (W5Si3 type) with defects, about 6 for each 100 of all the crystal's sites", "what_changes": "the defect", "about": "These values are gathered from the members' own records, and the series may have further members that aren't given here. A pair of members is compared in the methods that have both. The methods disagree on it if two put it in opposite orders, each by more than any stated margin, and it's otherwise too close to tell if one is within that margin. Signs are counted likewise. A percentage is null where the mean size is within the margin. Agreement between methods doesn't show that they're right.", "quantities": [{"quantity": "the residual resistivity, in µΩ·cm", "methods_and_checks": ["The Kubo–Greenwood formula on plane-wave DFT in VASP, with our own extrapolation from an added scattering rate η to none, in three random supercells of about 200 sites, with their atoms at rest after relaxations by a learned potential and then PBEsol. The cells' scatter leaves a value unsure by several per cent or more, in all the methods alike, so close members' order is unsure. We didn't calculate whether a crystal would hold so much disorder. We compared about 680 of our results with about 3 defects for each 100 sites, in PBEsol, with the dilute limit by another method and program, which they needn't match exactly. In hosts with ample carriers, about 530 defects with no spin gave a median of 0.99 times that limit, with four fifths between 0.78 and 1.22 times, and all between 0.3 and 2.5. Another 70 weak scatterers, whose limit is under 5 µΩ·cm, gave 0.8 to 2.3 times, and 34 that were run with spin 0.2 to 1.9. In semimetals and other hosts with few carriers, 46 gave 0.1 to 3.3 times. That leaves out the cases that we call unresolved and ten whose guests lay in another place, and no larger amount was compared. The functionals share these errors, so their spread is no bound on them. This method narrowly passed its lab check on crystals. r²SCAN (or PBEsol, for three with moments) was off by a factor of 1.32 on average, where our limit for passing is 1.35, against the measured residual resistivities of 21 crystals with 2 to 26% of vacancies or solutes. It gave 0.6 to 1.3 times the measured value, but 3.5 times for one nitride whose perfect crystal is unstable. It put in the right order all ten pairs that differ only in amount, and whose measured values differ by over 20%. None had interstitials or exchanged atoms, and none was of NiAl, TiN, Ru, Mo, Rh or Ir."], "members": [{"member": "Si on sites of W", "note": "The perfect crystal should give zero, but gives 14 µΩ·cm in r²SCAN, 14 µΩ·cm in PBEsol and 14 µΩ·cm in LDA, as the fit can take low transitions between a crystal's own bands for scattering. But these cells' spectrum in PBEsol is flat on average up to 0.3 eV, and each method's value is within 10% of what its lowest 0.05 eV gives with no fit, so the fit probably doesn't err so here. Spin–orbit coupling, which these values lack, raised the resistivity of a lone defect of their sort by 32% in our other runs.", "r²SCAN": 136.0, "PBEsol": 133.0, "LDA": 133.0}, {"member": "W on sites of Si", "note": "The perfect crystal should give zero, but gives 14 µΩ·cm in r²SCAN, 14 µΩ·cm in PBEsol and 14 µΩ·cm in LDA, as the fit can take low transitions between a crystal's own bands for scattering. But these cells' spectrum in PBEsol is flat on average up to 0.3 eV, and each method's value is within 10% of what its lowest 0.05 eV gives with no fit, so the fit probably doesn't err so here. Spin–orbit coupling, which these values lack, raised the resistivity of a lone defect of their sort by 27% in our other runs.", "r²SCAN": 125.0, "PBEsol": 120.0, "LDA": 119.0}, {"member": "vacancies on sites of Si", "note": "The perfect crystal should give zero, but gives 14 µΩ·cm in r²SCAN, 14 µΩ·cm in PBEsol and 14 µΩ·cm in LDA, as the fit can take low transitions between a crystal's own bands for scattering. This value may be too high by about as much. Spin–orbit coupling, which these values lack, raised the resistivity of a lone defect of their sort by 33% in our other runs. These vacancies began as plain ones. In our other runs a lone one on some or all of those sites is probably only metastable against parting into two separate defects, a vacancy on a site of W and W on a site of Si.", "r²SCAN": 105.0, "PBEsol": 100.0, "LDA": 99.2}, {"member": "vacancies on sites of W", "note": "Spin–orbit coupling, which these values lack, raised the resistivity of a lone defect of their sort by 23% in our other runs.", "r²SCAN": 175.0, "PBEsol": 168.0, "LDA": 166.0}], "agreement": {"margin": 2.0, "all methods": {"on_each_member's_sign": {"agree": 4, "disagree": 0}, "on_each_pair's_order": {"agree": 6, "disagree": 0}}, "PBEsol against r²SCAN": {"on_each_member's_sign": {"agree": 4, "disagree": 0}, "on_each_pair's_order": {"agree": 6, "disagree": 0}, "mean_difference": -5.0, "mean_absolute_difference_as_percent_of_the_mean_size": 3.7, "mean_absolute_difference_in_changes_between_members_as_percent_of_their_mean_size": 5.4}, "LDA against r²SCAN": {"on_each_member's_sign": {"agree": 4, "disagree": 0}, "on_each_pair's_order": {"agree": 6, "disagree": 0}, "mean_difference": -5.95, "mean_absolute_difference_as_percent_of_the_mean_size": 4.4, "mean_absolute_difference_in_changes_between_members_as_percent_of_their_mean_size": 8.2}}}]}